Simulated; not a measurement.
{"material": "amorphous SiO₂/largely crystalline HfO₂ with an oxide layer of 75% Ac and 25% Eu", "family": "dipole layers between amorphous silica and largely crystalline hafnia", "design": {"dopant": "Eu", "codopant": "Ac", "share": 75}, "added_cations_1e14_per_cm2": {"Ac": 5.44, "Eu": 1.81}, "method": "Learned potentials made this structure. NEP89 quenched the two films, and PET-MAD relaxed them, and then, with every mass set to 25 u, melted the middle of the stack at 5000 K, held it at 3200 K for 4.5 ps, cooled it to 1400 K in 9 ps and then to 100 K, and relaxed it. r²SCAN in VASP at 420 eV (PAW, Γ point, dipole correction) then relaxed it for up to 12 steps, towards 0.12 eV/Å. Atoms tagged 0 stayed where the potentials put them, and those tagged 2 moved as one body. A threshold shift is the vacuum step of a blank, which is the same stack with a layer of HfO₂, less this stack's. The learned potential is poor for open 4f shells, so it melted Y in place of Eu, and only the DFT relaxation tells the two apart. There Eu is trivalent, with its 4f electrons held in the core, so their levels are left out of the gap. Our DFT code has no PAW file of Eu, Gd or Yb with 4f in the core, so VASP calculated these cells. The undoped ones are our DFT code's.", "check_against_measurements": "This method missed its check: for six elements, differences between mean shifts were 0.32 V off, where 0.25 was allowed and predicting no change gives 0.44. That supports a large change's direction, and not its size. The other quantities are unchecked. No measured shift was compared for Ac. No measured shift was compared for Eu.", "limits": "There is no silicon channel, gate metal or fixed charge, and the layer was put at the interface by hand. The potentials have no explicit long-range electrostatics. PET-MAD's energies favour large dipoles more than r²SCAN's do, so it probably exaggerates differences between layers. The slab's free faces can set its gap. The melt's height is fixed by an assumed volume for each oxide, which the added thickness mostly repeats.", "note": "This is one small glass. Its step scatters from glass to glass by 0.6 to 1.2 V, depending on the layer, so only the mean of many is a prediction. A state's shares are of its weight inside VASP's PAW spheres, and another division would give other shares.", "zero_of_the_shifts": "The blank only adds HfO₂ to HfO₂, which should shift nothing, yet its vacuum step lies 0.26 ± 0.05 V from that of the stack with no layer, for an unknown cause. So the zero of these shifts is unsure by about that much, and those from the blank were mostly more negative than the measured ones.", "threshold_shift_of_all_cells_V": {"mean": -0.591, "standard_error": 0.068, "cells": 127, "mean_from_the_stack_with_no_layer": -0.326}, "r2SCAN": {"vacuum_step_hafnia_less_silica_eV": -1.073, "slab_gap_eV": 4.236, "highest_filled_state_shares": {"O": 0.95, "Si": 0.0, "Hf": 0.05, "Ac": 0.0, "Eu": 0.0}, "lowest_empty_state_shares": {"O": 0.22, "Si": 0.01, "Hf": 0.57, "Ac": 0.09, "Eu": 0.11}, "threshold_shift_V": -0.52, "largest_force_left_eV_per_angstrom": 0.058, "dopants": {"Ac": {"effective_coordination_number": 6.37, "oxygen_bond_angstrom": 2.581, "share_of_its_oxygens_on_Si": 0.21, "share_of_its_oxygens_on_Hf": 0.82}, "Eu": {"effective_coordination_number": 5.13, "oxygen_bond_angstrom": 2.288, "share_of_its_oxygens_on_Si": 0.44, "share_of_its_oxygens_on_Hf": 0.56}}, "Si_O_Si_bridges": 44, "oxygens_on_one_Si": 8, "O_O_bonds": 0}, "structure_from_the_learned_potentials": {"cell_angstrom": [10.5, 10.5, 30.0], "elements": "O O O Si O Si O Si O O O Si Si O Si O Si O O Si O O O Si Si O O O Si Si O Si O Si O Si O Si O Si O O Si O Si O O O O Si O O O O O O O O O O Si O Si O Si O O O O O Si O O O O O Hf O Hf Hf Hf Hf O O O O Hf O O Hf O O Hf O O Hf O O Hf O O O Hf O O O O Hf O Hf Hf O O O Hf O Hf O Hf O Hf O O Hf O O O O O O O O O O Hf Hf O Hf O Hf O O Hf O O O O Ac Ac Eu Ac O O O O Ac O Eu O Ac O O Ac O", "tags": "00010110010111000001011011011100011010101001101101001010110000110101000111112111221121212222221222112111212122122211121211122221211211212212211211111111111111111111", "positions_angstrom": [[5.747, 2.725, 7.758], [1.735, 3.892, 5.789], [0.318, 4.396, 7.936], [6.182, 3.139, 9.261], [6.294, 5.914, 7.618], [3.761, 4.216, 10.92], [3.76, 3.189, 12.14], [0.259, 4.372, 6.308], [9.318, 0.576, 5.528], [5.987, 5.814, 13.701], [5.131, 6.697, 5.522], [9.661, 8.499, 11.274], [1.074, 4.918, 9.366], [3.857, 7.389, 13.581], [8.843, 1.992, 6.188], [10.344, 5.91, 5.905], [7.461, 5.685, 8.72], [9.013, 8.357, 6.168], [1.593, 8.544, 7.892], [6.725, 8.01, 10.624], [6.5, 4.325, 5.567], [5.715, 8.925, 9.764], [10.08, 9.791, 12.162], [5.953, 2.95, 6.169], [1.634, 7.945, 9.358], [5.926, 7.808, 12.049], [3.918, 0.04, 8.754], [0.074, 5.114, 10.671], [0.109, 5.826, 12.167], [4.25, 8.968, 9.079], [9.634, 3.344, 5.698], [9.035, 6.769, 6.37], [1.346, 0.962, 8.56], [2.525, 6.461, 14.041], [6.476, 1.92, 10.325], [6.416, 5.857, 5.989], [0.303, 8.379, 10.145], [2.049, 9.017, 6.409], [8.222, 1.194, 12.211], [10.226, 0.905, 8.591], [7.07, 6.537, 10.043], [4.352, 7.884, 7.861], [3.193, 3.701, 6.517], [1.673, 6.377, 9.083], [5.009, 6.6, 12.661], [0.735, 9.336, 5.552], [3.025, 8.454, 10.053], [4.21, 5.695, 11.594], [9.304, 1.963, 7.757], [6.674, 1.735, 11.941], [8.743, 6.346, 7.942], [9.842, 10.011, 7.864], [1.814, 7.038, 15.369], [4.4, 3.028, 5.604], [8.138, 8.792, 10.773], [3.531, 5.275, 6.998], [4.969, 3.996, 9.862], [2.371, 4.15, 10.025], [7.236, 1.981, 5.853], [2.794, 10.474, 6.516], [9.833, 9.723, 6.264], [7.792, 6.409, 5.414], [9.744, 0.819, 11.746], [6.797, 3.177, 12.694], [3.943, 6.858, 6.625], [9.841, 1.026, 10.159], [7.516, 4.09, 9.037], [9.653, 7.147, 12.123], [2.828, 7.73, 5.811], [3.059, 2.506, 7.64], [2.815, 0.906, 7.869], [5.707, 0.818, 12.865], [2.094, 8.244, 20.921], [5.764, 6.756, 16.349], [2.457, 5.55, 20.505], [1.58, 6.314, 12.704], [0.384, 5.608, 24.156], [6.543, 9.664, 16.821], [7.36, 3.938, 20.145], [9.381, 9.832, 19.728], [2.135, 8.272, 23.051], [7.382, 5.609, 24.156], [9.77, 4.982, 16.894], [0.23, 0.712, 20.08], [7.384, 6.861, 22.572], [7.44, 2.854, 18.439], [9.133, 8.272, 23.054], [3.285, 3.398, 18.134], [7.381, 4.137, 22.768], [5.63, 3.021, 23.058], [0.382, 9.387, 22.768], [9.131, 4.461, 24.583], [7.384, 0.356, 24.162], [7.381, 1.61, 22.58], [5.447, 8.239, 20.905], [0.383, 0.355, 24.162], [5.638, 9.709, 24.583], [2.133, 4.459, 24.585], [7.251, 6.397, 15.291], [5.544, 3.338, 20.768], [7.386, 9.39, 22.764], [10.236, 2.694, 15.339], [0.259, 2.718, 20.071], [8.947, 2.988, 20.903], [5.628, 1.653, 24.534], [10.247, 5.018, 19.873], [2.131, 6.901, 24.523], [3.531, 1.456, 17.067], [5.633, 6.904, 24.525], [3.882, 5.608, 24.154], [8.69, 9.464, 16.186], [3.879, 4.135, 22.765], [9.131, 9.707, 24.586], [9.134, 1.651, 24.534], [0.725, 6.607, 20.557], [2.573, 2.5, 15.591], [8.917, 3.036, 16.827], [2.13, 1.649, 24.536], [6.592, 0.954, 17.856], [5.63, 4.463, 24.58], [3.838, 7.195, 20.416], [10.487, 2.817, 18.141], [8.372, 7.386, 16.964], [2.131, 3.018, 23.06], [0.382, 6.86, 22.57], [3.883, 6.861, 22.57], [2.135, 9.706, 24.581], [7.629, 8.362, 14.717], [9.135, 6.902, 24.528], [9.826, 9.334, 17.914], [4.813, 5.7, 19.47], [0.383, 1.608, 22.578], [2.207, 2.822, 20.773], [3.153, 10.394, 15.606], [9.131, 3.02, 23.059], [3.764, 4.046, 19.957], [3.88, 1.609, 22.578], [5.636, 8.272, 23.051], [3.746, 8.342, 18.747], [3.885, 0.356, 24.161], [3.887, 9.388, 22.767], [8.304, 1.057, 16.549], [9.396, 6.216, 18.287], [0.383, 4.135, 22.768], [0.108, 1.755, 12.739], [9.535, 8.018, 20.573], [5.389, 1.568, 16.183], [3.117, 0.186, 20.352], [5.361, 9.66, 14.593], [8.866, 3.201, 13.594], [1.638, 4.483, 16.511], [9.946, 4.902, 13.276], [0.755, 6.997, 18.514], [2.254, 0.416, 18.165], [7.729, 4.174, 15.438], [1.766, 8.791, 17.083], [7.521, 10.286, 19.282], [1.093, 1.092, 14.632], [3.07, 5.015, 14.536], [6.239, 7.824, 18.498], [10.45, 9.917, 15.379], [7.664, 5.673, 19.226], [4.859, 3.384, 14.19], [4.801, 1.011, 18.769]]}, "structure_after_r2SCAN": {"cell_angstrom": [10.5, 10.5, 30.0], "elements": "O O O Si O Si O Si O O O Si Si O Si O Si O O Si O O O Si Si O O O Si Si O Si O Si O Si O Si O Si O O Si O Si O O O O Si O O O O O O O O O O Si O Si O Si O O O O O Si O O O O O Hf O Hf Hf Hf Hf O O O O Hf O O Hf O O Hf O O Hf O O Hf O O O Hf O O O O Hf O Hf Hf O O O Hf O Hf O Hf O Hf O O Hf O O O O O O O O O O Hf Hf O Hf O Hf O O Hf O O O O Ac Ac Eu Ac O O O O Ac O Eu O Ac O O Ac O", "tags": "00010110010111000001011011011100011010101001101101001010110000110101000111112111221121212222221222112111212122122211121211122221211211212212211211111111111111111111", "positions_angstrom": [[5.747, 2.725, 7.758], [1.735, 3.892, 5.789], [0.318, 4.396, 7.936], [6.173, 3.134, 9.247], [6.294, 5.914, 7.618], [3.706, 4.193, 10.808], [3.68, 3.14, 11.986], [0.259, 4.372, 6.308], [9.318, 0.576, 5.528], [5.836, 5.643, 13.472], [5.131, 6.697, 5.522], [9.619, 8.473, 11.289], [1.019, 4.906, 9.363], [3.748, 7.292, 13.481], [8.843, 1.992, 6.188], [10.344, 5.91, 5.905], [7.461, 5.685, 8.72], [9.013, 8.357, 6.168], [1.593, 8.544, 7.892], [6.686, 8.005, 10.609], [6.5, 4.325, 5.567], [5.726, 8.938, 9.714], [10.025, 9.782, 12.189], [5.953, 2.95, 6.169], [1.598, 7.966, 9.376], [5.792, 7.768, 11.957], [3.918, 0.04, 8.754], [-0.011, 5.001, 10.657], [0.068, 5.769, 12.125], [4.242, 8.97, 9.076], [9.634, 3.344, 5.698], [9.035, 6.769, 6.37], [1.346, 0.962, 8.56], [2.411, 6.35, 13.876], [6.4, 1.818, 10.176], [6.416, 5.857, 5.989], [0.272, 8.441, 10.16], [2.049, 9.017, 6.409], [8.031, 1.047, 12.104], [10.226, 0.905, 8.591], [7.066, 6.539, 10.03], [4.352, 7.884, 7.861], [3.193, 3.701, 6.517], [1.558, 6.398, 9.136], [4.886, 6.525, 12.515], [0.735, 9.336, 5.552], [3.008, 8.463, 10.045], [4.068, 5.711, 11.402], [9.304, 1.963, 7.757], [6.49, 1.612, 11.8], [8.743, 6.346, 7.942], [9.842, 10.011, 7.864], [1.561, 6.861, 15.14], [4.4, 3.028, 5.604], [8.095, 8.785, 10.804], [3.531, 5.275, 6.998], [4.963, 4.015, 9.796], [2.335, 4.126, 9.9], [7.236, 1.981, 5.853], [2.794, 10.474, 6.516], [9.833, 9.723, 6.264], [7.792, 6.409, 5.414], [9.57, 0.77, 11.672], [6.604, 3.084, 12.464], [3.943, 6.858, 6.625], [9.737, 0.945, 10.103], [7.516, 4.09, 9.037], [9.583, 7.072, 12.055], [2.828, 7.73, 5.811], [3.059, 2.506, 7.64], [2.815, 0.906, 7.869], [5.477, 0.712, 12.667], [1.466, 7.992, 20.638], [5.378, 6.291, 16.194], [1.847, 5.318, 20.211], [1.552, 6.329, 12.473], [-0.278, 5.359, 23.851], [6.037, 9.366, 16.642], [6.705, 3.613, 19.839], [8.818, 9.594, 19.524], [1.473, 8.023, 22.746], [6.72, 5.36, 23.851], [9.229, 4.68, 16.595], [-0.329, 0.465, 19.839], [6.722, 6.612, 22.268], [6.854, 2.57, 18.136], [8.471, 8.023, 22.749], [2.737, 3.187, 17.839], [6.719, 3.888, 22.463], [4.968, 2.772, 22.753], [-0.28, 9.138, 22.464], [8.469, 4.212, 24.278], [6.722, 0.107, 23.857], [6.719, 1.361, 22.276], [4.78, 8.026, 20.648], [-0.279, 0.106, 23.858], [4.976, 9.46, 24.279], [1.471, 4.21, 24.281], [6.913, 6.156, 15.175], [4.89, 3.053, 20.494], [6.724, 9.141, 22.46], [9.759, 2.369, 15.134], [-0.355, 2.454, 19.833], [8.306, 2.733, 20.619], [4.966, 1.404, 24.23], [9.689, 4.733, 19.649], [1.469, 6.652, 24.219], [3.022, 1.253, 16.804], [4.971, 6.655, 24.221], [3.22, 5.359, 23.849], [8.2, 9.198, 16.016], [3.217, 3.886, 22.461], [8.469, 9.458, 24.282], [8.472, 1.402, 24.23], [0.115, 6.367, 20.273], [2.144, 2.284, 15.283], [8.395, 2.701, 16.566], [1.468, 1.4, 24.232], [6.06, 0.668, 17.616], [4.968, 4.214, 24.275], [3.212, 6.937, 20.12], [9.858, 2.534, 17.928], [7.918, 7.136, 16.809], [1.469, 2.769, 22.756], [-0.28, 6.611, 22.266], [3.221, 6.612, 22.266], [1.473, 9.457, 24.276], [7.189, 8.113, 14.563], [8.473, 6.653, 24.223], [9.3, 9.13, 17.739], [4.251, 5.437, 19.273], [-0.279, 1.359, 22.274], [1.59, 2.598, 20.493], [2.664, 10.157, 15.38], [8.469, 2.772, 22.755], [3.14, 3.809, 19.668], [3.218, 1.36, 22.274], [4.974, 8.023, 22.747], [3.173, 8.048, 18.463], [3.223, 0.107, 23.857], [3.225, 9.139, 22.463], [7.762, 0.759, 16.281], [8.85, 5.825, 18.048], [-0.279, 3.886, 22.464], [-0.081, 1.804, 12.546], [8.903, 7.772, 20.348], [4.904, 1.294, 15.923], [2.596, -0.049, 20.074], [4.942, 9.564, 14.403], [8.668, 3.221, 13.358], [1.139, 4.288, 16.035], [10.035, 4.876, 13.34], [0.122, 6.737, 18.26], [1.709, 0.256, 17.883], [7.281, 3.896, 15.172], [1.22, 8.569, 16.88], [6.986, 10.087, 19.078], [0.7, 0.749, 14.406], [2.898, 4.878, 14.31], [5.721, 7.503, 18.309], [9.956, 9.596, 15.209], [7.097, 5.331, 18.963], [4.716, 3.238, 14.099], [4.264, 0.774, 18.476]]}, "run_times": ["melt and quench of 2 cells with the learned potential PET-MAD, 64 runs (164 atoms): 3,180 to 7,196 s each on 4 vCPUs (AMD EPYC).", "r²SCAN relaxation in VASP, 128 runs (164 atoms): 1,221 to 12,076 s each on 16 vCPUs (AMD EPYC, Intel Xeon).", "HSE06 single point in VASP, 4 runs (164 atoms): 1,514 to 2,201 s each on 16 vCPUs (AMD EPYC)."]}